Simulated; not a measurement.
{"formula": "BiCdF6", "space_group": "P-31c", "property": "refractive index and optical absorption", "method": {"name": "r²SCAN by independent particles, moved to HSE06's gap, without excitons, local fields, phonons or spin–orbit coupling", "program": "dft", "known_error": "Our tests don't cover a spectrum that fails its checks."}, "notes": ["The remaining notes are on the crystal's structure and ground state.", "r²SCAN can choose the wrong magnetic order, or give one to a crystal that really has none."], "caution": "Some of these results are doubtful; see the notes after them.", "structure": {"cell": {"a": 5.387, "c": 10.511}, "sites": [["Bi", "2b", 0, 0, 0], ["Cd", "2c", "1/3", "2/3", 0.25], ["F", "12i", 0.0222, 0.3294, 0.1209]], "relaxed_in": "r²SCAN", "starting_structure": "a calculated one from the Alexandria database"}, "values": {"refractive_index_at_589_nm": null, "onset_of_direct_absorption_at_1_per_μm_eV": null}, "ground_state": {"method": "r²SCAN", "program": "dft", "energy_above_hull_meV_per_atom": 73, "magnetic_order": "antiferromagnetic", "kind_of_order_is_decided_in_this_method": false}, "notes_on_the_results": {"notes": ["The unshifted direct gap is under 0.15 eV. The dipoles grow as one over that gap, and a shift doesn't shrink them, so the absorption near the edge can be far too high. So none of the figures in these notes is given as a value.", "Optical spectrum by independent particles, in the DFT code with r²SCAN, without excitons, local fields, phonons or spin–orbit coupling. Every transition is moved up by 0.91 eV, which makes the least direct gap 1.05 eV, as in HSE06. The band gap in HSE06 is 0.93 eV, and without phonons nothing is absorbed between the two.", "The transition across r²SCAN's least direct gap is forbidden or nearly so: its Kane energy 2|p|²/m is under 0.01 eV. No transition at that point up to 3.0 eV higher has a mean Kane energy of 1 eV.", "Averaged over polarisations, absorption reaches 1 per μm (10⁴ cm⁻¹) at 1.41 eV, which is 0.48 eV above the band gap of 0.93 eV, and 10 per μm at 1.44 eV. At 589 nm (2.10 eV) it is 0.26 per μm. Direct absorption that is under 1 per μm, but can still matter in a thick piece, begins at the least direct gap of 1.05 eV.", "The polarisations' onsets lie close together: their spread, from where one reaches 1 per μm to where all do, is 0.03 eV.", "Up to 8 eV, the mean ε₂, smoothed by 0.1 eV, has peaks of 12 at 1.5 eV, 2.6 at 3.7 eV, 0.67 at 5.1 eV and 2.6 at 6.3 eV.", "With the ions held, the mean permittivity is 4.31 in the static limit, for a long-wave index of 2.08 and a birefringence of 0.362. At 589 nm the mean refractive index is 1.02 (1.18 across c and 0.60 along c), with a birefringence of 0.875. That photon's energy lies above the direct gap, so the index there is the real part of a complex one, and can change fast with the wavelength. The mean index rises by 1.2096 from 656 to 486 nm, for an Abbe number of 0.0, which doesn't count, since the crystal absorbs at or near those wavelengths.", "Sunlight (AM1.5G) offers 51.8 mA/cm² above the band gap of 0.93 eV, of which a film 500 nm thick on a mirror, with no reflection at its front, absorbs 19.9 by direct transitions. With only the radiative loss of a perfect absorber with that gap, the film's efficiency would be 11.3%.", "The shift exceeds the gap that it corrects, so the strength of the absorption near the edge is uncertain. In a magnet one shift for all transitions is crude, and those within an ion's own shell, which colour many such crystals, are missing. With Bi, spin–orbit coupling could lower the edge by anything from almost nothing to about 1.2 eV, and no value from this spectrum is corrected for that. If p, d or f levels of Bi form a band edge, spin–orbit coupling mixes them, which can brighten a weak or forbidden transition, though not one that parity forbids.", "The order of its spins splits polarisations that the given structure makes alike, so the spread of the onsets is unsure, and the birefringence may owe something to that order.", "The remaining notes are on the crystal's structure and ground state.", "The magnetic order is undecided, since the lowest states are too close to rank with confidence.", "The ground state's band edges weren't searched for again with spin–orbit coupling, so its gap with that may be too wide.", "In r²SCAN, a gap as narrow as this crystal's is often half the real one, or less.", "By the formula's charges, its Bi has a partly filled s shell, so in the real crystal those ions may split into two valences, and have no moments. In our tests the lowest forms of BaBiO₃, SrBiO₃ and BiO₂ had two Bi sites and no moments."]}, "run_times": {"this_property": ["HSE06 single point with band energies (32 atoms, 16 k-points, bands at 5 k-points, spin-polarised): 88 s on 32 vCPUs (Intel Xeon).", "r²SCAN single point with independent-particle optics (32 atoms, 250 k-points, 261 bands, k·p interpolation between the k-points, spin-polarised): 9.3 min on 16 vCPUs (Intel Xeon).", "r²SCAN single point with independent-particle optics (32 atoms, 250 k-points, 1 k-point for the optics, 38 empty bands, spin-polarised): 2.1 min on 16 vCPUs (Intel Xeon).", "Together these used 3.8 vCPU-hours."]}}